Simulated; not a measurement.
{"formula": "Ni5Ir2Ga", "space_group": "Fmmm", "property": "Mössbauer parameters", "of": {"nucleus": "193Ir"}, "method": {"name": "r²SCAN", "program": "dft", "known_error": "These runs use the DFT code's usual PAW data, as the ground state did."}, "notes": ["The hyperfine field rests on the calculated magnetic order, leaves out its orbital and dipolar parts, which can be as large, and isn't given as a value. It has hardly been tested at this nucleus, and may be several times off.", "Spin–orbit coupling is left out, which can move the gradients at and beside Ir. In our tests it moved some heavy elements' by next to nothing, and Bi's in Bi₂Se₃ by over half.", "The gradients are those of the magnetic state, whose order, uneven filling of the orbitals or slight distortion can give a site a gradient or an asymmetry that the structure's symmetry forbids.", "The remaining notes are on the crystal's structure and ground state.", "r²SCAN can give a metal moments that are too large, or that the real one lacks, and can choose the wrong order."], "structure": {"cell": {"a": 5.2, "b": 7.241, "c": 10.189}, "sites": [["Ni", "4a", 0, 0, 0], ["Ni", "16j", 0.25, 0.25, 0.124], ["Ir", "8i", 0, 0, 0.2451], ["Ga", "4b", 0, 0, 0.5]], "relaxed_in": "r²SCAN", "starting_structure": "a calculated one from the Alexandria database"}, "values": {"sites": {"Ir": {"isomer_shift_mm_per_s": 0.64, "quadrupole_splitting_mm_per_s": -1.32, "Vzz_1e21_V_per_m2": -8.04, "asymmetry": 0.64, "Vzz_axis": "along a (towards a neighbouring Ir)", "contact_hyperfine_field_T": null}}}, "ground_state": {"method": "r²SCAN", "program": "dft", "energy_above_hull_meV_per_atom": 63, "magnetic_order": "ferromagnetic"}, "notes_on_the_results": {"notes": ["The parameters are for atoms at rest. Velocities are for the γ ray of 73 keV. The splitting has the sign of eQVzz, for the ground level's tabulated quadrupole moment Q of +751 mb (Stone, IAEA, INDC(NDS)-0833, 2021).", "At Ir the calculation gives a contact hyperfine field of −41.0 T, counted as positive along the crystal's net spin moment.", "By Löwdin's projections in the DFT code, Ir's d orbitals hold 8.04 electrons, and dxy + dx²−y² − (dxz + dyz)/2 − dz² is +0.11, with z along the axis of Vzz. These counts move charge from anions to cations, so they compare only between sites with like neighbours, and to about 0.03 electron. A positive imbalance makes Vzz more positive, but uneven p orbitals, which aren't counted, often outweigh it.", "The isomer shift is against Ir metal, from the density at the nucleus by a straight line that is fitted to the measured shifts of 7 sites. So few sites make the known error itself unsure, and five of them are complex ions, which we calculated in salts of our own choice."]}, "run_times": {"this_property": ["r²SCAN single point with electric field gradients (8 atoms, 4,096 k-points, spin-polarised): 2.7 min on 16 vCPUs (Intel Xeon).", "r²SCAN single point with electric field gradients on a coarser k-mesh as a check (8 atoms, 2,000 k-points, spin-polarised): 60 s on 16 vCPUs (Intel Xeon).", "r²SCAN single point (8 atoms, 1,024 k-points, spin-polarised): 59 s on 16 vCPUs (AMD EPYC).", "Together these used 75 vCPU-minutes."]}}